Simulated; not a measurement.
{"formula": "Rb2RhSe2", "space_group": "Immm", "property": "effective masses", "method": {"name": "r²SCAN+rVV10 without spin–orbit coupling or phonons, as the bare bands' conductivity masses, averaged over each edge's carriers at 300 K", "program": "The DFT code and BoltzTraP2 26.3.1", "known_error": "We have no test on magnets, whose masses depend strongly on the functional."}, "notes": ["A carrier's mass is the harmonic mean over directions.", "The distance to the next band is the least at one k-point, among the states within 0.1 eV of the edge.", "The masses are averaged over magnetic domains.", "The moments are held in their order, which a real crystal may have lost at 300 K. Another order, even of nearly the same energy, can halve or double a heavy mass.", "The magnetic cell is 4 times as large as the crystal's primitive cell. That folds the bands, so the next band can be the same one, brought from another wavevector.", "The remaining notes are on the crystal's structure and ground state.", "Without a U, the gap in r²SCAN+rVV10 of a compound with moments on an open d shell can be several times too narrow.", "r²SCAN+rVV10 can choose the wrong magnetic order, or give one to a crystal that really has none."], "caution": "Some of these results are doubtful; see the notes after them.", "values": {"electron_mass_mₑ": 2.4, "electron_masses_by_direction_mₑ": {"along a": 1.1, "along b": 4.6, "along c": 5.7}, "electron_density_of_states_mass_mₑ": 2.5, "effective_density_of_conduction_states_at_300_K_per_cm3": 1e+20, "distance_to_the_next_conduction_band_of_its_spin_eV": 0.11, "hole_mass_mₑ": 2.7, "hole_masses_by_direction_mₑ": {"along a": 0.99, "along b": 12, "along c": 33}, "hole_density_of_states_mass_mₑ": 6.6, "effective_density_of_valence_states_at_300_K_per_cm3": 4.2e+20, "distance_to_the_next_valence_band_of_its_spin_eV": 0.02}, "structure": {"cell": {"a": 3.775, "b": 7.622, "c": 9.984}, "sites": [["Rb", "4i", 0, 0, 0.3094], ["Rh", "2b", 0, 0.5, 0.5], ["Se", "4g", 0, 0.2095, 0]], "relaxed_in": "r²SCAN+rVV10", "starting_structure": "a calculated one from the Alexandria database"}, "ground_state": {"method": "r²SCAN+rVV10", "program": "dft", "energy_above_hull_meV_per_atom": 52, "magnetic_order": "antiferromagnetic", "kind_of_order_is_decided_in_this_method": false}, "notes_on_the_results": {"notes": ["The gap of these bands, 0.30 eV, is well under HSE06's, 1.36, but HSE06 can overstate the gaps of such compounds, so either may be the nearer.", "The real crystal may be a metal, without these band edges.", "The remaining notes are on the crystal's structure and ground state.", "The magnetic order is undecided, since the lowest states are too close to rank with confidence.", "The gap depends on the order: in r²SCAN+rVV10 and on the same k-points, another state, with a net moment of 1.0 μB per formula unit, has no gap.", "In its magnetic order, a distortion strains the crystal by up to 0.4% and shifts atoms by up to 0.01 Å, which is averaged out in the structure that is given.", "The ground state leaves out spin–orbit coupling, which is strong on Rh, and can change or remove the moments, and with them the order and any gap."]}, "run_times": {"this_property": ["r²SCAN+rVV10 single point with band energies, 6 runs (20 atoms, 192 k-points, spin-polarised): from 69 s (bands at 1 k-point) to 5.3 min (bands at 320 k-points) on 16 vCPUs (Intel Xeon), summing to 20 min.", "BoltzTraP2, band interpolation and Boltzmann transport (20 atoms, 18 bands, 491 irreducible k-points): 7 s on 4 vCPUs (Intel Xeon).", "Together these used 5.3 vCPU-hours."]}}